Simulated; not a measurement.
{"formula": "LaCuTeS", "space_group": "R-3m", "property": "refractive index and optical absorption", "method": {"name": "r²SCAN+rVV10 by independent particles, moved to HSE06's gap, without excitons, local fields, phonons or spin–orbit coupling", "program": "dft", "known_error": "In our tests on 54 crystals with direct gaps over 1.2 eV, it missed the refractive index measured below the gap by 3% on average, while Abbe numbers were about a quarter too high, and absorption near the edge was often only half the measured."}, "notes": ["If p, d or f levels of Te form a band edge, spin–orbit coupling mixes them, which can brighten a weak or forbidden transition, though not one that parity forbids, and can shrink the spread between polarisations. r²SCAN+rVV10 misplaces the f levels of La, so the transitions from or to them are unreliable.", "The onsets share the error of HSE06's gap. In our tests on 80 compounds of Cu or Ag, HSE06 missed the measured gap by 0.35 eV on average, and was usually too narrow.", "Coordinates of k are in the reciprocal axes of the conventional cell.", "The remaining notes are on the crystal's structure and ground state.", "r²SCAN+rVV10 puts Cu's and Ag's filled d levels too high, so such a compound's gap is typically 0.6 to 1.1 eV too narrow, and can close.", "With spin–orbit coupling a gap in r²SCAN+rVV10 is usually too narrow, so it needn't be nearer the real one than the gap without."], "caution": "Some of these results are doubtful; see the notes after them.", "values": {"refractive_index_at_long_wavelengths": 2.86, "electronic_permittivity": 8.18, "refractive_index_at_589_nm": 3.29, "refractive_index_at_589_nm_by_polarisation": {"across c": 3.35, "along c": 3.16}, "birefringence_at_long_wavelengths": 0.061, "birefringence_at_589_nm": 0.196, "abbe_number": null, "onset_of_direct_absorption_at_1_per_μm_eV": 2.19, "onset_above_band_gap_eV": 0.47, "onset_of_direct_absorption_at_10_per_μm_eV": 2.78, "direct_absorption_at_589_nm_per_μm": 0.26, "efficiency_of_an_ideal_solar_cell_0.5_μm_thick_by_direct_absorption_percent": 15.6}, "structure": {"cell": {"a": 4.542, "c": 34.372}, "sites": [["La", "6c", 0, 0, 0.1103], ["Cu", "6c", 0, 0, 0.302], ["Te", "6c", 0, 0, 0.3807], ["S", "6c", 0, 0, 0.1968]], "relaxed_in": "r²SCAN+rVV10", "starting_structure": "a calculated one from the Alexandria database"}, "ground_state": {"method": "r²SCAN+rVV10", "program": "dft", "energy_above_hull_meV_per_atom": 112, "magnetic_order": "none"}, "notes_on_the_results": {"notes": ["Every transition is moved up by 0.77 eV, which makes the least direct gap 1.74 eV, as in HSE06. That is also its band gap, to within 0.02 eV.", "The transition across r²SCAN+rVV10's least direct gap, at the zone-boundary point k = (0, 0, 1.5), is forbidden or nearly so: its Kane energy 2|p|²/m is under 0.01 eV. The first transition at that point whose mean Kane energy is 1 eV or more lies 0.46 eV higher.", "Direct absorption that is under 1 per μm, but can still matter in a thick piece, begins at the least direct gap of 1.74 eV.", "Some polarisation reaches 1 per μm at 2.18 eV, and at 2.63 eV all of them do, a spread of 0.44 eV. By axis, it is first reached at 2.18 eV across c and 2.63 eV along c.", "Up to 9 eV, the mean ε₂, smoothed by 0.1 eV, has peaks of 11 at 3.4 eV and 11 at 5.8 eV.", "Light of 589 nm lies above the direct gap, so the index there is the real part of a complex one, which we haven't tested and which can change fast with the wavelength. The mean index rises by 0.3789 from 656 to 486 nm, for an Abbe number of 6.1, which doesn't count, since the crystal absorbs at or near those wavelengths.", "Sunlight (AM1.5G) offers 21.7 mA/cm² above the band gap of 1.73 eV, of which a film 500 nm thick on a mirror, with no reflection at its front, absorbs 12.0. With only the radiative loss of a perfect absorber with that gap, a film's efficiency would be 15.6%.", "Spin–orbit coupling, which is left out, narrows the least direct gap by 0.20 eV, and may move the onsets by as much. The absorption at 589 nm could then be much stronger.", "The remaining notes are on the crystal's structure and ground state.", "The crystal lies 112 meV per atom above another structure of this formula, a measured one (COD 4322569) in space group P2_1/c."]}, "run_times": {"this_property": ["HSE06 single point with band energies (8 atoms, 100 k-points, bands at 3 k-points): 34 s on 16 vCPUs (AMD EPYC).", "r²SCAN+rVV10 single point with independent-particle optics (8 atoms, 169 k-points, 114 bands, k·p interpolation between the k-points): 54 s on 4 vCPUs (AMD EPYC).", "r²SCAN+rVV10 single point with independent-particle optics (8 atoms, 169 k-points, 1 k-point for the optics, 37 empty bands): 26 s on 4 vCPUs (AMD EPYC).", "Together these used 14 vCPU-minutes."]}}